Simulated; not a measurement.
{"formula": "In4As3Te", "space_group": "I-42m", "property": "surface energy and work function", "of": {"face": "(1 0 1)", "terminations": ["half a plane of Te, with In at 0.76 Å beneath it as cut", "half a plane of Te, with In at 0.76 Å beneath it as cut"]}, "method": {"name": "r²SCAN+rVV10 on a slab", "program": "dft", "known_error": "In our r²SCAN tests, work functions were 0.2 eV too low on average and up to 0.7 (37 faces of 16 crystals), and five elements' mean surface energies within 21% of measurement; compounds' are untested."}, "notes": ["The surface stress is rough: in our test on one face of a metal, it went from 0.8 to 1.9 N/m with the mesh and the thickness.", "The cut leaves half of one plane on each side, and a face that ends in a whole plane can have very different values.", "The cut breaks 4.5 In–As (2.66 Å) and 4.5 In–Te (2.92 Å) bonds per nm², for the two new faces together.", "The slab's two sides end in the same planes, but their atoms may lie differently, so its energy and stress are their means, and any pair of numbers has one for each.", "The slab is bare and stoichiometric. A learned potential (PET-OMat) chose its cut and starting positions, from which r²SCAN+rVV10 relaxed it, with its middle held. A reconstruction may have been missed, and no other thickness was tried.", "The values leave out spin–orbit coupling."], "caution": "Some of these results are doubtful; see the notes after them.", "values": {"mean_surface_energy_J_per_m2": 0.49, "work_function_eV": [4.27, 4.37], "mean_tensile_surface_stress_averaged_over_directions_N_per_m": 1.5, "outer_atoms_move_out_from_slab_middle_A": [{"Te": -0.18}, {"Te": -0.16}]}, "structure": {"cell": {"a": 6.282, "c": 12.569}, "sites": [["In", "8i", 0.2311, 0.2311, 0.134], ["As", "2a", 0, 0, 0], ["As", "4d", 0, 0.5, 0.25], ["Te", "2b", 0, 0, 0.5]], "relaxed_in": "r²SCAN+rVV10", "starting_structure": "a calculated one from the Alexandria database", "slab": {"atoms": 48, "thickness_A": 16.9, "surface_cell": {"a": 7.7, "b": 11.75, "gamma": 102.6}}}, "ground_state": {"method": "r²SCAN+rVV10", "program": "dft", "energy_above_hull_meV_per_atom": 109, "magnetic_order": "none"}, "notes_on_the_results": {"notes": ["Relaxing moves In atoms by up to 1.4 Å, so the values are of a face that has rearranged, and may no longer end as it was cut.", "Another cut of this face gives 0.45 J/m², as the mean of its two sides.", "Another cut of this face gives 0.55 J/m²."]}, "run_times": {"this_property": ["The learned potential PET-OMat, first guess at the structure, which DFT may not use (8 atoms): 9 s on 4 vCPUs (AMD EPYC).", "The learned potential PET-OMat, screening and relaxations of candidate slabs, 4 runs (at most 112 atoms): from 52 s (1 face) to 5.6 min (12 faces) on 16 vCPUs, summing to 9.0 min.", "r²SCAN+rVV10 relaxation in a fixed cell, 7 runs (cell with vacuum): from 29 s (16 atoms, 36 k-points, 7 steps) to 4.3 min (48 atoms, 20 k-points, 7 steps) on 16 vCPUs (AMD EPYC), summing to 19 min.", "r²SCAN+rVV10 single point, 13 runs: from 30 s (8 atoms, 891 k-points) to 2.7 min (48 atoms, 40 k-points, cell with vacuum) on 16 vCPUs (AMD EPYC), summing to 17 min.", "r²SCAN+rVV10 single point with band energies, 2 runs (cell with vacuum): 44 s (16 atoms, 81 k-points, bands at 13 k-points) and 95 s (32 atoms, 45 k-points, bands at 14 k-points) on 16 vCPUs (AMD EPYC).", "Together these used 13 vCPU-hours.", "These runs were for 7 cuts of its faces together."]}}